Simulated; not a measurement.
{"material": "amorphous Nb₀.₈Ti₀.₂O₂.₄ on 4H-SiC", "family": "amorphous insulators on GaN and silicon carbide", "design": {"channel": "4H-SiC", "host": "Nb", "guest": "Ti", "share": 0.2, "nitrogen": 0}, "what": "one periodic stack of partly crystallised Nb₀.₈Ti₀.₂O₂.₄ and 4H-SiC(0001), with two interfaces", "formula": "Nb20Ti5C120H24O72Si120", "method": "Quenched from the melt with the learned potential PET-MAD, and partly relaxed in r²SCAN with the channel's inner planes held. The barriers use this stack's line-up, HSE06 edges for the channel, and dielectric-dependent PBE0 edges for the vibrating glass. The channel is two mirrored halves, whose backs are capped with hydrogen and face each other across a gap.", "check_against_measurements": {"summary": "Barriers for holes were compared with 18 photoemission values from three groups, mostly of simple oxides on GaN. A change of insulator within one group's values was 0.63 eV off, against 1.03 eV for predicting no change, but among the metal oxides alone it was hardly better than predicting no change. Barriers for electrons failed the same check (1.6 eV off, no better than no change), and oxynitrides, the interface's own dipole and the other properties are unchecked.", "properties": {"barrier for holes": {"bar": "missed, with an error in a change of 0.63 eV, where 0.5 was allowed and predicting no change gives 1.03", "least_change_taken_as_resolved": "0.65 eV"}}, "failed": {"barrier for electrons": "an error in a change of 1.63 eV, against a bar of 0.50 and 1.60 for predicting no change"}}, "known_limit": "Against 12 measured cases on GaN and SiC, ten of this method's conduction edges were within about 0.8 eV, as often high as low. MgO's was about 3 eV too low, and that of an oxide of Al and Ti 1.5 eV too high. So a change in the barrier for electrons between insulators was no better than predicting none.", "caveats": ["By our own rule, a cell is partly crystallised if its cations' strongest Bragg peak is over half a perfect crystal's. Glassy ones have 0.15 to 0.4 of it, and some lie between.", "The hybrid's gaps of these glasses can miss those of real films by about 2 eV either way. Silica's is 9.9 eV against a measured 8.9 (Afanas'ev and Stesmans, 2000), and MgO's barriers on GaN are 2.3 eV for holes and 0.1 for electrons, against a measured 1.2 and 2.8 (Supardan and colleagues, 2019)."], "quench_ps": 13.8, "partly_crystallised": true, "strongest_bragg_peak_of_the_cations": 0.5, "barriers_ev": {"electrons": 0.124, "holes": 2.033}, "r2scan_gap_at_one_k_point_ev": 1.776, "largest_force_left_ev_angstrom": 0.095, "structure_from_learned_potential": {"lattice_angstrom": [[9.228, 5.328, 0.0], [-9.228, 5.328, 0.0], [0.0, 0.0, 47.462]], "sites_fractional": [["Si", 0.9994, 0.5081, 0.5791], ["Si", 0.1754, 0.8408, 0.578], ["Si", 0.0008, 0.0015, 0.5783], ["Si", 0.1715, 0.3405, 0.5789], ["Si", 0.3359, 0.6674, 0.5766], ["Si", 0.3391, 0.1713, 0.5778], ["Si", 0.5024, 0.5012, 0.5762], ["Si", 0.6664, 0.8333, 0.5767], ["Si", 0.5035, 0.0051, 0.5779], ["Si", 0.6693, 0.3364, 0.5769], ["Si", 0.8302, 0.6674, 0.5774], ["Si", 0.8333, 0.1682, 0.5766], ["C", 0.1686, 0.6702, 0.5651], ["C", 0.3379, 0.0052, 0.5639], ["C", 0.169, 0.1701, 0.5659], ["C", 0.3359, 0.5015, 0.5635], ["C", 0.5011, 0.8374, 0.5645], ["C", 0.5026, 0.3354, 0.5636], ["C", 0.6668, 0.6682, 0.5631], ["C", 0.8352, 0.0016, 0.5643], ["C", 0.6681, 0.1694, 0.5636], ["C", 0.8342, 0.5031, 0.564], ["C", 0.0029, 0.8348, 0.5656], ["C", 0.0022, 0.3389, 0.566], ["Si", 0.1665, 0.6671, 0.5248], ["Si", 0.3342, 0.001, 0.5244], ["Si", 0.1671, 0.1674, 0.5251], ["Si", 0.3336, 0.4999, 0.5241], ["Si", 0.5001, 0.8342, 0.5245], ["Si", 0.5003, 0.3334, 0.5242], ["Si", 0.6665, 0.6667, 0.5239], ["Si", 0.8337, 0.0001, 0.5245], ["Si", 0.6665, 0.167, 0.5242], ["Si", 0.8335, 0.5004, 0.5244], ["Si", 0.0006, 0.8335, 0.525], ["Si", 0.0006, 0.3348, 0.5251], ["C", 0.1667, 0.5, 0.5112], ["C", 0.3333, 0.8333, 0.5112], ["C", 0.1667, 1.0, 0.5112], ["C", 0.3333, 0.3333, 0.5112], ["C", 0.5, 0.6667, 0.5112], ["C", 0.5, 0.1667, 0.5112], ["C", 0.6667, 0.5, 0.5112], ["C", 0.8333, 0.8333, 0.5112], ["C", 0.6667, 1.0, 0.5112], ["C", 0.8333, 0.3333, 0.5112], ["C", 0.0, 0.6667, 0.5112], ["C", 0.0, 0.1667, 0.5112], ["Si", 0.1667, 0.5, 0.4713], ["Si", 0.3333, 0.8333, 0.4713], ["Si", 0.1667, 1.0, 0.4713], ["Si", 0.3333, 0.3333, 0.4713], ["Si", 0.5, 0.6667, 0.4713], ["Si", 0.5, 0.1667, 0.4713], ["Si", 0.6667, 0.5, 0.4713], ["Si", 0.8333, 0.8333, 0.4713], ["Si", 0.6667, 1.0, 0.4713], ["Si", 0.8333, 0.3333, 0.4713], ["Si", 0.0, 0.6667, 0.4713], ["Si", 0.0, 0.1667, 0.4713], ["C", 0.1667, 0.6667, 0.458], ["C", 0.3333, 0.0, 0.458], ["C", 0.1667, 0.1667, 0.458], ["C", 0.3333, 0.5, 0.458], ["C", 0.5, 0.8333, 0.458], ["C", 0.5, 0.3333, 0.458], ["C", 0.6667, 0.6667, 0.458], ["C", 0.8333, 0.0, 0.458], ["C", 0.6667, 0.1667, 0.458], ["C", 0.8333, 0.5, 0.458], ["C", 0.0, 0.8333, 0.458], ["C", 0.0, 0.3333, 0.458], ["Si", 0.1667, 0.6667, 0.4182], ["Si", 0.3333, 0.0, 0.4182], ["Si", 0.1667, 0.1667, 0.4182], ["Si", 0.3333, 0.5, 0.4182], ["Si", 0.5, 0.8333, 0.4182], ["Si", 0.5, 0.3333, 0.4182], ["Si", 0.6667, 0.6667, 0.4182], ["Si", 0.8333, 0.0, 0.4182], ["Si", 0.6667, 0.1667, 0.4182], ["Si", 0.8333, 0.5, 0.4182], ["Si", 0.0, 0.8333, 0.4182], ["Si", 0.0, 0.3333, 0.4182], ["C", 1.0, 0.5, 0.4051], ["C", 0.1667, 0.8333, 0.4051], ["C", 0.0, 0.0, 0.4051], ["C", 0.1667, 0.3333, 0.4051], ["C", 0.3333, 0.6667, 0.4051], ["C", 0.3333, 0.1667, 0.4051], ["C", 0.5, 0.5, 0.4051], ["C", 0.6667, 0.8333, 0.4051], ["C", 0.5, 1.0, 0.4051], ["C", 0.6667, 0.3333, 0.4051], ["C", 0.8333, 0.6667, 0.4051], ["C", 0.8333, 0.1667, 0.4051], ["Si", 1.0, 0.5, 0.3652], ["Si", 0.1667, 0.8333, 0.3652], ["Si", 0.0, 0.0, 0.3652], ["Si", 0.1667, 0.3333, 0.3652], ["Si", 0.3333, 0.6667, 0.3652], ["Si", 0.3333, 0.1667, 0.3652], ["Si", 0.5, 0.5, 0.3652], ["Si", 0.6667, 0.8333, 0.3652], ["Si", 0.5, 1.0, 0.3652], ["Si", 0.6667, 0.3333, 0.3652], ["Si", 0.8333, 0.6667, 0.3652], ["Si", 0.8333, 0.1667, 0.3652], ["C", 0.1667, 0.6667, 0.3519], ["C", 0.3333, 0.0, 0.3519], ["C", 0.1667, 0.1667, 0.3519], ["C", 0.3333, 0.5, 0.3519], ["C", 0.5, 0.8333, 0.3519], ["C", 0.5, 0.3333, 0.3519], ["C", 0.6667, 0.6667, 0.3519], ["C", 0.8333, 0.0, 0.3519], ["C", 0.6667, 0.1667, 0.3519], ["C", 0.8333, 0.5, 0.3519], ["C", 0.0, 0.8333, 0.3519], ["C", 0.0, 0.3333, 0.3519], ["H", 0.1667, 0.6667, 0.3294], ["H", 0.3333, 0.0, 0.3294], ["H", 0.1667, 0.1667, 0.3294], ["H", 0.3333, 0.5, 0.3294], ["H", 0.5, 0.8333, 0.3294], ["H", 0.5, 0.3333, 0.3294], ["H", 0.6667, 0.6667, 0.3294], ["H", 0.8333, 0.0, 0.3294], ["H", 0.6667, 0.1667, 0.3294], ["H", 0.8333, 0.5, 0.3294], ["H", 0.0, 0.8333, 0.3294], ["H", 0.0, 0.3333, 0.3294], ["Si", 0.9965, 0.4977, 0.9995], ["Si", 0.1681, 0.834, 0.9999], ["Si", 0.0006, 0.9992, 0.9994], ["Si", 0.1652, 0.3354, 0.9994], ["Si", 0.3312, 0.6654, 0.9995], ["Si", 0.3297, 0.1652, 0.9994], ["Si", 0.4996, 0.4985, 0.9999], ["Si", 0.6676, 0.834, 0.0003], ["Si", 0.5005, 0.9995, 0.0003], ["Si", 0.6656, 0.3345, 0.9993], ["Si", 0.8316, 0.6684, 0.0006], ["Si", 0.8322, 0.1672, 0.0002], ["C", 0.1646, 0.6653, 0.0128], ["C", 0.334, 0.0008, 0.0132], ["C", 0.1647, 0.1674, 0.0126], ["C", 0.3331, 0.5003, 0.0128], ["C", 0.4991, 0.832, 0.013], ["C", 0.4978, 0.3308, 0.0128], ["C", 0.6648, 0.6669, 0.0137], ["C", 0.8347, 0.0009, 0.013], ["C", 0.6657, 0.1676, 0.0131], ["C", 0.8318, 0.5007, 0.013], ["C", 0.001, 0.8338, 0.0131], ["C", 0.9984, 0.3331, 0.0133], ["Si", 0.1661, 0.6663, 0.0527], ["Si", 0.3336, 0.0004, 0.0529], ["Si", 0.1661, 0.1669, 0.0527], ["Si", 0.3333, 0.5002, 0.0527], ["Si", 0.4997, 0.8327, 0.0529], ["Si", 0.4996, 0.3326, 0.0528], ["Si", 0.6661, 0.6667, 0.0532], ["Si", 0.834, 0.0003, 0.0529], ["Si", 0.6664, 0.1671, 0.0529], ["Si", 0.8331, 0.5001, 0.0528], ["Si", 0.0004, 0.8335, 0.0529], ["Si", 0.9998, 0.3332, 0.0529], ["C", 0.1667, 0.5, 0.0662], ["C", 0.3333, 0.8333, 0.0662], ["C", 0.1667, 1.0, 0.0662], ["C", 0.3333, 0.3333, 0.0662], ["C", 0.5, 0.6667, 0.0662], ["C", 0.5, 0.1667, 0.0662], ["C", 0.6667, 0.5, 0.0662], ["C", 0.8333, 0.8333, 0.0662], ["C", 0.6667, 1.0, 0.0662], ["C", 0.8333, 0.3333, 0.0662], ["C", 0.0, 0.6667, 0.0662], ["C", 0.0, 0.1667, 0.0662], ["Si", 0.1667, 0.5, 0.1061], ["Si", 0.3333, 0.8333, 0.1061], ["Si", 0.1667, 1.0, 0.1061], ["Si", 0.3333, 0.3333, 0.1061], ["Si", 0.5, 0.6667, 0.1061], ["Si", 0.5, 0.1667, 0.1061], ["Si", 0.6667, 0.5, 0.1061], ["Si", 0.8333, 0.8333, 0.1061], ["Si", 0.6667, 1.0, 0.1061], ["Si", 0.8333, 0.3333, 0.1061], ["Si", 0.0, 0.6667, 0.1061], ["Si", 0.0, 0.1667, 0.1061], ["C", 0.1667, 0.6667, 0.1194], ["C", 0.3333, 0.0, 0.1194], ["C", 0.1667, 0.1667, 0.1194], ["C", 0.3333, 0.5, 0.1194], ["C", 0.5, 0.8333, 0.1194], ["C", 0.5, 0.3333, 0.1194], ["C", 0.6667, 0.6667, 0.1194], ["C", 0.8333, 0.0, 0.1194], ["C", 0.6667, 0.1667, 0.1194], ["C", 0.8333, 0.5, 0.1194], ["C", 0.0, 0.8333, 0.1194], ["C", 0.0, 0.3333, 0.1194], ["Si", 0.1667, 0.6667, 0.1592], ["Si", 0.3333, 0.0, 0.1592], ["Si", 0.1667, 0.1667, 0.1592], ["Si", 0.3333, 0.5, 0.1592], ["Si", 0.5, 0.8333, 0.1592], ["Si", 0.5, 0.3333, 0.1592], ["Si", 0.6667, 0.6667, 0.1592], ["Si", 0.8333, 0.0, 0.1592], ["Si", 0.6667, 0.1667, 0.1592], ["Si", 0.8333, 0.5, 0.1592], ["Si", 0.0, 0.8333, 0.1592], ["Si", 0.0, 0.3333, 0.1592], ["C", 1.0, 0.5, 0.1723], ["C", 0.1667, 0.8333, 0.1723], ["C", 0.0, 0.0, 0.1723], ["C", 0.1667, 0.3333, 0.1723], ["C", 0.3333, 0.6667, 0.1723], ["C", 0.3333, 0.1667, 0.1723], ["C", 0.5, 0.5, 0.1723], ["C", 0.6667, 0.8333, 0.1723], ["C", 0.5, 1.0, 0.1723], ["C", 0.6667, 0.3333, 0.1723], ["C", 0.8333, 0.6667, 0.1723], ["C", 0.8333, 0.1667, 0.1723], ["Si", 1.0, 0.5, 0.2122], ["Si", 0.1667, 0.8333, 0.2122], ["Si", 0.0, 0.0, 0.2122], ["Si", 0.1667, 0.3333, 0.2122], ["Si", 0.3333, 0.6667, 0.2122], ["Si", 0.3333, 0.1667, 0.2122], ["Si", 0.5, 0.5, 0.2122], ["Si", 0.6667, 0.8333, 0.2122], ["Si", 0.5, 1.0, 0.2122], ["Si", 0.6667, 0.3333, 0.2122], ["Si", 0.8333, 0.6667, 0.2122], ["Si", 0.8333, 0.1667, 0.2122], ["C", 0.1667, 0.6667, 0.2255], ["C", 0.3333, 0.0, 0.2255], ["C", 0.1667, 0.1667, 0.2255], ["C", 0.3333, 0.5, 0.2255], ["C", 0.5, 0.8333, 0.2255], ["C", 0.5, 0.3333, 0.2255], ["C", 0.6667, 0.6667, 0.2255], ["C", 0.8333, 0.0, 0.2255], ["C", 0.6667, 0.1667, 0.2255], ["C", 0.8333, 0.5, 0.2255], ["C", 0.0, 0.8333, 0.2255], ["C", 0.0, 0.3333, 0.2255], ["H", 0.1667, 0.6667, 0.248], ["H", 0.3333, 0.0, 0.248], ["H", 0.1667, 0.1667, 0.248], ["H", 0.3333, 0.5, 0.248], ["H", 0.5, 0.8333, 0.248], ["H", 0.5, 0.3333, 0.248], ["H", 0.6667, 0.6667, 0.248], ["H", 0.8333, 0.0, 0.248], ["H", 0.6667, 0.1667, 0.248], ["H", 0.8333, 0.5, 0.248], ["H", 0.0, 0.8333, 0.248], ["H", 0.0, 0.3333, 0.248], ["O", 0.2355, 0.6339, 0.6601], ["O", 0.6901, 0.2656, 0.7413], ["Nb", 0.1362, 0.5543, 0.6952], ["O", 0.8184, 0.1662, 0.9658], ["Nb", 0.1726, 0.0275, 0.9364], ["O", 0.1926, 0.0332, 0.6585], ["O", 0.3193, 0.665, 0.9648], ["O", 0.9951, 0.77, 0.6496], ["O", 0.0008, 0.3895, 0.9136], ["O", 0.6847, 0.5191, 0.7646], ["O", 0.9846, 0.1038, 0.6689], ["O", 0.6881, 0.5097, 0.6543], ["O", 0.3375, 0.6537, 0.6106], ["O", 0.9806, 0.5744, 0.6806], ["O", 0.8201, 0.6789, 0.9666], ["Nb", 0.3633, 0.9227, 0.7136], ["O", 0.9937, 0.377, 0.711], ["Nb", 0.3185, 0.3785, 0.6987], ["O", 0.5054, 0.4925, 0.6112], ["Nb", 0.3274, 0.0087, 0.6407], ["O", 0.312, 0.0492, 0.7262], ["O", 0.0996, 0.9745, 0.7669], ["O", 0.5039, 0.8785, 0.9189], ["O", 0.8265, 0.1101, 0.7168], ["O", 0.0348, 0.5915, 0.868], ["O", 0.0084, 0.3603, 0.8222], ["O", 0.2173, 0.7299, 0.7188], ["O", 0.8124, 0.1593, 0.6108], ["O", 0.5186, 0.1934, 0.654], ["Nb", 0.899, 0.5767, 0.6449], ["O", 0.8017, 0.4867, 0.9196], ["O", 0.7962, 0.8255, 0.6593], ["O", 0.8113, 0.124, 0.7784], ["O", 0.3064, 0.1516, 0.965], ["O", 0.292, 0.9679, 0.918], ["Nb", 0.9803, 0.3861, 0.8641], ["O", 0.4917, 0.6377, 0.6552], ["O", 0.5111, 0.021, 0.613], ["O", 0.2886, 0.2179, 0.8497], ["Nb", 0.6878, 0.1676, 0.6385], ["Ti", 0.8449, 0.3662, 0.9365], ["O", 0.1877, 0.3641, 0.613], ["O", 0.7079, 0.1843, 0.9198], ["Nb", 0.9845, 0.2043, 0.8009], ["O", 0.4905, 0.3988, 0.715], ["Nb", 0.301, 0.5211, 0.6408], ["O", 0.5313, 0.9642, 0.734], ["O", 0.1477, 0.3836, 0.672], ["O", 0.0609, 0.2629, 0.8714], ["O", 0.5058, 0.4886, 0.966], ["Ti", 0.7157, 0.1121, 0.7448], ["O", 0.9961, 0.9974, 0.6128], ["Nb", 0.3287, 0.8336, 0.937], ["O", 0.673, 0.3449, 0.9646], ["O", 0.4831, 0.3251, 0.9147], ["O", 0.8491, 0.3292, 0.657], ["O", 0.9939, 0.085, 0.827], ["O", 0.6604, 0.8166, 0.6106], ["O", 0.6838, 0.8495, 0.9657], ["O", 0.3621, 0.1789, 0.6125], ["O", 0.8048, 0.9674, 0.9194], ["O", 0.1524, 0.1237, 0.9077], ["Nb", 0.1846, 0.4849, 0.9349], ["O", 0.9895, 0.5335, 0.6134], ["O", 0.0787, 0.9168, 0.8645], ["Nb", 0.6784, 0.0202, 0.9367], ["O", 0.7972, 0.286, 0.8653], ["O", 0.6692, 0.6539, 0.9197], ["O", 0.212, 0.8709, 0.6123], ["O", 0.0036, 0.9867, 0.9644], ["O", 0.3739, 0.3653, 0.6591], ["Ti", 0.6638, 0.6926, 0.6369], ["O", 0.3115, 0.5339, 0.7123], ["Nb", 0.9793, 0.7302, 0.8805], ["O", 0.7108, 0.0667, 0.6667], ["O", 0.1994, 0.6706, 0.9191], ["O", 0.5033, 0.9861, 0.9657], ["O", 0.3082, 0.4796, 0.9133], ["O", 0.4118, 0.244, 0.7702], ["Nb", 0.1199, 0.1227, 0.8634], ["O", 0.8069, 0.6567, 0.6114], ["O", 0.6699, 0.3359, 0.6117], ["O", 0.3766, 0.9332, 0.6736], ["Ti", 0.986, 0.9519, 0.6495], ["O", 0.166, 0.3504, 0.9653], ["O", 0.9881, 0.8314, 0.9195], ["Nb", 0.2162, 0.1449, 0.7552], ["O", 0.184, 0.2161, 0.7183], ["Nb", 0.6104, 0.4566, 0.9353], ["O", 0.9877, 0.4834, 0.9651], ["Nb", 0.5782, 0.3605, 0.7476], ["O", 0.1851, 0.8482, 0.9655], ["O", 0.1395, 0.2524, 0.7761], ["Nb", 0.9135, 0.2169, 0.6832], ["O", 0.8085, 0.6667, 0.8686], ["Ti", 0.5204, 0.3578, 0.638], ["Nb", 0.8135, 0.8088, 0.9374]]}, "structure_after_r2scan": {"lattice_angstrom": [[9.228, 5.328, 0.0], [-9.228, 5.328, 0.0], [0.0, 0.0, 47.462]], "sites_fractional": [["Si", 0.9983, 0.5056, 0.579], ["Si", 0.1731, 0.8383, 0.5775], ["Si", 0.9995, 0.9994, 0.5781], ["Si", 0.1711, 0.3376, 0.5787], ["Si", 0.3348, 0.665, 0.5769], ["Si", 0.3378, 0.1689, 0.5776], ["Si", 0.5008, 0.4991, 0.5763], ["Si", 0.6654, 0.8308, 0.5767], ["Si", 0.5004, 0.001, 0.5771], ["Si", 0.6685, 0.3331, 0.577], ["Si", 0.8299, 0.6658, 0.5771], ["Si", 0.8311, 0.1645, 0.5767], ["C", 0.1678, 0.6682, 0.5651], ["C", 0.3358, 0.0029, 0.5637], ["C", 0.1678, 0.1676, 0.5658], ["C", 0.3349, 0.4997, 0.5634], ["C", 0.5, 0.8343, 0.5644], ["C", 0.502, 0.3338, 0.5639], ["C", 0.6657, 0.666, 0.5632], ["C", 0.834, 0.9993, 0.5643], ["C", 0.6666, 0.1665, 0.5635], ["C", 0.8332, 0.5008, 0.5641], ["C", 0.0017, 0.8333, 0.5653], ["C", 0.0008, 0.3361, 0.5664], ["Si", 0.1664, 0.6667, 0.5248], ["Si", 0.3339, 0.0006, 0.5242], ["Si", 0.1669, 0.1669, 0.525], ["Si", 0.3336, 0.4997, 0.5242], ["Si", 0.4999, 0.8335, 0.5244], ["Si", 0.5003, 0.3333, 0.5242], ["Si", 0.6662, 0.6662, 0.524], ["Si", 0.8334, 0.9997, 0.5244], ["Si", 0.6663, 0.1665, 0.5241], ["Si", 0.8333, 0.5, 0.5244], ["Si", 0.0004, 0.8332, 0.5248], ["Si", 0.0003, 0.3343, 0.5252], ["C", 0.1667, 0.5, 0.5112], ["C", 0.3333, 0.8333, 0.5112], ["C", 0.1667, 1.0, 0.5112], ["C", 0.3333, 0.3333, 0.5112], ["C", 0.5, 0.6667, 0.5112], ["C", 0.5, 0.1667, 0.5112], ["C", 0.6667, 0.5, 0.5112], ["C", 0.8333, 0.8333, 0.5112], ["C", 0.6667, 1.0, 0.5112], ["C", 0.8333, 0.3333, 0.5112], ["C", 0.0, 0.6667, 0.5112], ["C", 0.0, 0.1667, 0.5112], ["Si", 0.1667, 0.5, 0.4713], ["Si", 0.3333, 0.8333, 0.4713], ["Si", 0.1667, 1.0, 0.4713], ["Si", 0.3333, 0.3333, 0.4713], ["Si", 0.5, 0.6667, 0.4713], ["Si", 0.5, 0.1667, 0.4713], ["Si", 0.6667, 0.5, 0.4713], ["Si", 0.8333, 0.8333, 0.4713], ["Si", 0.6667, 1.0, 0.4713], ["Si", 0.8333, 0.3333, 0.4713], ["Si", 0.0, 0.6667, 0.4713], ["Si", 0.0, 0.1667, 0.4713], ["C", 0.1667, 0.6667, 0.458], ["C", 0.3333, 0.0, 0.458], ["C", 0.1667, 0.1667, 0.458], ["C", 0.3333, 0.5, 0.458], ["C", 0.5, 0.8333, 0.458], ["C", 0.5, 0.3333, 0.458], ["C", 0.6667, 0.6667, 0.458], ["C", 0.8333, 0.0, 0.458], ["C", 0.6667, 0.1667, 0.458], ["C", 0.8333, 0.5, 0.458], ["C", 0.0, 0.8333, 0.458], ["C", 0.0, 0.3333, 0.458], ["Si", 0.1667, 0.6667, 0.4182], ["Si", 0.3333, 0.0, 0.4182], ["Si", 0.1667, 0.1667, 0.4182], ["Si", 0.3333, 0.5, 0.4182], ["Si", 0.5, 0.8333, 0.4182], ["Si", 0.5, 0.3333, 0.4182], ["Si", 0.6667, 0.6667, 0.4182], ["Si", 0.8333, 0.0, 0.4182], ["Si", 0.6667, 0.1667, 0.4182], ["Si", 0.8333, 0.5, 0.4182], ["Si", 0.0, 0.8333, 0.4182], ["Si", 0.0, 0.3333, 0.4182], ["C", 1.0, 0.5, 0.4051], ["C", 0.1667, 0.8333, 0.4051], ["C", 0.0, 0.0, 0.4051], ["C", 0.1667, 0.3333, 0.4051], ["C", 0.3333, 0.6667, 0.4051], ["C", 0.3333, 0.1667, 0.4051], ["C", 0.5, 0.5, 0.4051], ["C", 0.6667, 0.8333, 0.4051], ["C", 0.5, 1.0, 0.4051], ["C", 0.6667, 0.3333, 0.4051], ["C", 0.8333, 0.6667, 0.4051], ["C", 0.8333, 0.1667, 0.4051], ["Si", 1.0, 0.5, 0.3652], ["Si", 0.1667, 0.8333, 0.3652], ["Si", 0.0, 0.0, 0.3652], ["Si", 0.1667, 0.3333, 0.3652], ["Si", 0.3333, 0.6667, 0.3652], ["Si", 0.3333, 0.1667, 0.3652], ["Si", 0.5, 0.5, 0.3652], ["Si", 0.6667, 0.8333, 0.3652], ["Si", 0.5, 1.0, 0.3652], ["Si", 0.6667, 0.3333, 0.3652], ["Si", 0.8333, 0.6667, 0.3652], ["Si", 0.8333, 0.1667, 0.3652], ["C", 0.1667, 0.6667, 0.3519], ["C", 0.3333, 0.0, 0.3519], ["C", 0.1667, 0.1667, 0.3519], ["C", 0.3333, 0.5, 0.3519], ["C", 0.5, 0.8333, 0.3519], ["C", 0.5, 0.3333, 0.3519], ["C", 0.6667, 0.6667, 0.3519], ["C", 0.8333, 0.0, 0.3519], ["C", 0.6667, 0.1667, 0.3519], ["C", 0.8333, 0.5, 0.3519], ["C", 0.0, 0.8333, 0.3519], ["C", 0.0, 0.3333, 0.3519], ["H", 0.1667, 0.6667, 0.3294], ["H", 0.3333, 0.0, 0.3294], ["H", 0.1667, 0.1667, 0.3294], ["H", 0.3333, 0.5, 0.3294], ["H", 0.5, 0.8333, 0.3294], ["H", 0.5, 0.3333, 0.3294], ["H", 0.6667, 0.6667, 0.3294], ["H", 0.8333, 0.0, 0.3294], ["H", 0.6667, 0.1667, 0.3294], ["H", 0.8333, 0.5, 0.3294], ["H", 0.0, 0.8333, 0.3294], ["H", 0.0, 0.3333, 0.3294], ["Si", 0.9965, 0.4963, 0.9997], ["Si", 0.1674, 0.8324, 0.0], ["Si", 0.9997, 0.9977, 0.9998], ["Si", 0.1649, 0.3338, 0.9997], ["Si", 0.3308, 0.6638, 0.9998], ["Si", 0.329, 0.1636, 0.9995], ["Si", 0.4992, 0.4976, 1.0], ["Si", 0.6668, 0.8333, 0.0006], ["Si", 0.4996, 0.9982, 0.0003], ["Si", 0.6662, 0.3342, 0.9994], ["Si", 0.8305, 0.6669, 0.0009], ["Si", 0.832, 0.1662, 0.0003], ["C", 0.1644, 0.6642, 0.0127], ["C", 0.3335, 0.9996, 0.0131], ["C", 0.1645, 0.1662, 0.0127], ["C", 0.333, 0.4992, 0.0128], ["C", 0.4985, 0.831, 0.013], ["C", 0.4978, 0.3299, 0.0126], ["C", 0.6639, 0.6659, 0.0137], ["C", 0.8342, 0.0001, 0.0131], ["C", 0.6652, 0.1668, 0.0129], ["C", 0.8321, 0.5, 0.013], ["C", 0.0005, 0.8323, 0.0132], ["C", 0.9983, 0.3319, 0.0134], ["Si", 0.1659, 0.666, 0.0528], ["Si", 0.3336, 0.0002, 0.0529], ["Si", 0.166, 0.1665, 0.0527], ["Si", 0.3334, 0.5, 0.0528], ["Si", 0.4995, 0.8324, 0.0529], ["Si", 0.4995, 0.3323, 0.0527], ["Si", 0.6657, 0.6665, 0.0532], ["Si", 0.834, 0.0002, 0.0529], ["Si", 0.6661, 0.1669, 0.0529], ["Si", 0.8332, 0.4999, 0.0529], ["Si", 0.0002, 0.8331, 0.053], ["Si", 0.9996, 0.3329, 0.053], ["C", 0.1667, 0.5, 0.0662], ["C", 0.3333, 0.8333, 0.0662], ["C", 0.1667, 1.0, 0.0662], ["C", 0.3333, 0.3333, 0.0662], ["C", 0.5, 0.6667, 0.0662], ["C", 0.5, 0.1667, 0.0662], ["C", 0.6667, 0.5, 0.0662], ["C", 0.8333, 0.8333, 0.0662], ["C", 0.6667, 1.0, 0.0662], ["C", 0.8333, 0.3333, 0.0662], ["C", 0.0, 0.6667, 0.0662], ["C", 0.0, 0.1667, 0.0662], ["Si", 0.1667, 0.5, 0.1061], ["Si", 0.3333, 0.8333, 0.1061], ["Si", 0.1667, 1.0, 0.1061], ["Si", 0.3333, 0.3333, 0.1061], ["Si", 0.5, 0.6667, 0.1061], ["Si", 0.5, 0.1667, 0.1061], ["Si", 0.6667, 0.5, 0.1061], ["Si", 0.8333, 0.8333, 0.1061], ["Si", 0.6667, 1.0, 0.1061], ["Si", 0.8333, 0.3333, 0.1061], ["Si", 0.0, 0.6667, 0.1061], ["Si", 0.0, 0.1667, 0.1061], ["C", 0.1667, 0.6667, 0.1194], ["C", 0.3333, 0.0, 0.1194], ["C", 0.1667, 0.1667, 0.1194], ["C", 0.3333, 0.5, 0.1194], ["C", 0.5, 0.8333, 0.1194], ["C", 0.5, 0.3333, 0.1194], ["C", 0.6667, 0.6667, 0.1194], ["C", 0.8333, 0.0, 0.1194], ["C", 0.6667, 0.1667, 0.1194], ["C", 0.8333, 0.5, 0.1194], ["C", 0.0, 0.8333, 0.1194], ["C", 0.0, 0.3333, 0.1194], ["Si", 0.1667, 0.6667, 0.1592], ["Si", 0.3333, 0.0, 0.1592], ["Si", 0.1667, 0.1667, 0.1592], ["Si", 0.3333, 0.5, 0.1592], ["Si", 0.5, 0.8333, 0.1592], ["Si", 0.5, 0.3333, 0.1592], ["Si", 0.6667, 0.6667, 0.1592], ["Si", 0.8333, 0.0, 0.1592], ["Si", 0.6667, 0.1667, 0.1592], ["Si", 0.8333, 0.5, 0.1592], ["Si", 0.0, 0.8333, 0.1592], ["Si", 0.0, 0.3333, 0.1592], ["C", 1.0, 0.5, 0.1723], ["C", 0.1667, 0.8333, 0.1723], ["C", 0.0, 0.0, 0.1723], ["C", 0.1667, 0.3333, 0.1723], ["C", 0.3333, 0.6667, 0.1723], ["C", 0.3333, 0.1667, 0.1723], ["C", 0.5, 0.5, 0.1723], ["C", 0.6667, 0.8333, 0.1723], ["C", 0.5, 1.0, 0.1723], ["C", 0.6667, 0.3333, 0.1723], ["C", 0.8333, 0.6667, 0.1723], ["C", 0.8333, 0.1667, 0.1723], ["Si", 1.0, 0.5, 0.2122], ["Si", 0.1667, 0.8333, 0.2122], ["Si", 0.0, 0.0, 0.2122], ["Si", 0.1667, 0.3333, 0.2122], ["Si", 0.3333, 0.6667, 0.2122], ["Si", 0.3333, 0.1667, 0.2122], ["Si", 0.5, 0.5, 0.2122], ["Si", 0.6667, 0.8333, 0.2122], ["Si", 0.5, 1.0, 0.2122], ["Si", 0.6667, 0.3333, 0.2122], ["Si", 0.8333, 0.6667, 0.2122], ["Si", 0.8333, 0.1667, 0.2122], ["C", 0.1667, 0.6667, 0.2255], ["C", 0.3333, 0.0, 0.2255], ["C", 0.1667, 0.1667, 0.2255], ["C", 0.3333, 0.5, 0.2255], ["C", 0.5, 0.8333, 0.2255], ["C", 0.5, 0.3333, 0.2255], ["C", 0.6667, 0.6667, 0.2255], ["C", 0.8333, 0.0, 0.2255], ["C", 0.6667, 0.1667, 0.2255], ["C", 0.8333, 0.5, 0.2255], ["C", 0.0, 0.8333, 0.2255], ["C", 0.0, 0.3333, 0.2255], ["H", 0.1667, 0.6667, 0.248], ["H", 0.3333, 0.0, 0.248], ["H", 0.1667, 0.1667, 0.248], ["H", 0.3333, 0.5, 0.248], ["H", 0.5, 0.8333, 0.248], ["H", 0.5, 0.3333, 0.248], ["H", 0.6667, 0.6667, 0.248], ["H", 0.8333, 0.0, 0.248], ["H", 0.6667, 0.1667, 0.248], ["H", 0.8333, 0.5, 0.248], ["H", 0.0, 0.8333, 0.248], ["H", 0.0, 0.3333, 0.248], ["O", 0.2387, 0.6242, 0.66], ["O", 0.6558, 0.2281, 0.7467], ["Nb", 0.1364, 0.5291, 0.693], ["O", 0.8187, 0.1653, 0.9658], ["Nb", 0.1717, 0.016, 0.9375], ["O", 0.1897, 0.0375, 0.6581], ["O", 0.319, 0.6618, 0.9648], ["O", 0.9983, 0.7697, 0.6513], ["O", 0.9952, 0.3733, 0.9146], ["O", 0.6348, 0.4719, 0.7716], ["O", 0.9716, 0.0983, 0.6694], ["O", 0.6921, 0.5073, 0.6535], ["O", 0.3384, 0.6517, 0.6109], ["O", 0.977, 0.5493, 0.6776], ["O", 0.816, 0.6744, 0.9668], ["Nb", 0.3372, 0.8932, 0.7129], ["O", 0.9841, 0.345, 0.7064], ["Nb", 0.3059, 0.3544, 0.6999], ["O", 0.5014, 0.4907, 0.6116], ["Nb", 0.3184, 0.0018, 0.6403], ["O", 0.2786, 0.0122, 0.7258], ["O", 0.0516, 0.9285, 0.7627], ["O", 0.5043, 0.8694, 0.9195], ["O", 0.7874, 0.0761, 0.7202], ["O", 0.0137, 0.554, 0.8693], ["O", 0.982, 0.3151, 0.8235], ["O", 0.1979, 0.6993, 0.7172], ["O", 0.8058, 0.1481, 0.6108], ["O", 0.5129, 0.1801, 0.6537], ["Nb", 0.9006, 0.5772, 0.6445], ["O", 0.8161, 0.4962, 0.9195], ["O", 0.7967, 0.8215, 0.6597], ["O", 0.768, 0.0743, 0.7819], ["O", 0.3056, 0.1481, 0.965], ["O", 0.2969, 0.964, 0.9187], ["Nb", 0.967, 0.3499, 0.8665], ["O", 0.4975, 0.6305, 0.6561], ["O", 0.501, 0.0105, 0.6122], ["O", 0.2592, 0.1614, 0.8484], ["Nb", 0.6742, 0.1473, 0.6379], ["Ti", 0.8439, 0.3631, 0.9372], ["O", 0.1926, 0.3585, 0.6128], ["O", 0.7005, 0.1825, 0.921], ["Nb", 0.9478, 0.1562, 0.803], ["O", 0.4734, 0.3696, 0.7182], ["Nb", 0.3125, 0.5139, 0.6398], ["O", 0.4959, 0.9285, 0.7356], ["O", 0.179, 0.3833, 0.6705], ["O", 0.0468, 0.2269, 0.8722], ["O", 0.5046, 0.4864, 0.9658], ["Ti", 0.6755, 0.0712, 0.7491], ["O", 0.9931, 0.9935, 0.6128], ["Nb", 0.3285, 0.8261, 0.9372], ["O", 0.6767, 0.3475, 0.9644], ["O", 0.494, 0.33, 0.915], ["O", 0.829, 0.2953, 0.6589], ["O", 0.9632, 0.0404, 0.8288], ["O", 0.6592, 0.8127, 0.6107], ["O", 0.6821, 0.8486, 0.9659], ["O", 0.3601, 0.1753, 0.6123], ["O", 0.8078, 0.9711, 0.92], ["O", 0.1492, 0.1063, 0.908], ["Nb", 0.1823, 0.4791, 0.9355], ["O", 0.9875, 0.5278, 0.6135], ["O", 0.0493, 0.8719, 0.8679], ["Nb", 0.6767, 0.0183, 0.9373], ["O", 0.7841, 0.2457, 0.8677], ["O", 0.6735, 0.6569, 0.9197], ["O", 0.203, 0.8653, 0.612], ["O", 0.0009, 0.9829, 0.9647], ["O", 0.3886, 0.3536, 0.661], ["Ti", 0.6672, 0.6902, 0.6366], ["O", 0.2923, 0.5038, 0.7157], ["Nb", 0.95, 0.6809, 0.884], ["O", 0.6758, 0.0301, 0.6661], ["O", 0.1929, 0.6636, 0.9193], ["O", 0.502, 0.9842, 0.9656], ["O", 0.304, 0.474, 0.9132], ["O", 0.3645, 0.1926, 0.7715], ["Nb", 0.0966, 0.0761, 0.8648], ["O", 0.8091, 0.6575, 0.6112], ["O", 0.6681, 0.3264, 0.6118], ["O", 0.3568, 0.9179, 0.6729], ["Ti", 0.9844, 0.9498, 0.6495], ["O", 0.166, 0.3468, 0.9655], ["O", 0.9833, 0.8213, 0.9214], ["Nb", 0.1745, 0.1027, 0.7542], ["O", 0.1638, 0.1891, 0.7174], ["Nb", 0.6162, 0.4628, 0.936], ["O", 0.988, 0.4804, 0.9652], ["Nb", 0.5389, 0.3194, 0.7522], ["O", 0.1832, 0.8436, 0.9654], ["O", 0.0948, 0.2026, 0.776], ["Nb", 0.8671, 0.1715, 0.6857], ["O", 0.7878, 0.6215, 0.8684], ["Ti", 0.5211, 0.3495, 0.6379], ["Nb", 0.8161, 0.8118, 0.9384]]}, "definitions": "The barrier for holes is the channel's valence edge less the insulator's, and that for electrons is the insulator's conduction edge less the channel's. By our own rule, the glass's valence edge passes over one filled level for every 20 anions, which in oxides usually puts it 0.2 to 0.7 eV under the highest, and with nitrogen can put it further. Its conduction edge passes over up to as many empty levels that are spread over fewer than ten atoms.", "run_times": ["r²SCAN and HSE06 on the channel's crystal (8 atoms): 8 s on 16 vCPUs (Intel Xeon).", "melt, quench and vibrations of the glass with PET-MAD, 6 runs (102 atoms): 1,759 to 2,333 s each on 4 vCPUs (AMD EPYC).", "r²SCAN relaxation of the glass in the DFT code, 6 runs (102 atoms): 398 to 823 s each on 16 vCPUs (AMD EPYC).", "levels of the glass in the DFT code, once with HSE06 and twice with dielectric-dependent PBE0, 6 runs (102 atoms): 441 to 710 s each on 16 vCPUs (AMD EPYC).", "melt and quench of the insulator on the channel with PET-MAD, 10 runs (265 atoms): 672 to 1,537 s each on 16 vCPUs (AMD EPYC, Intel Xeon).", "r²SCAN relaxation of the stack in the DFT code, 10 runs (361 atoms): 306 to 765 s each on 16 vCPUs (Intel Xeon)."]}